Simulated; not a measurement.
{"material": "amorphous SiO₂/largely crystalline HfO₂ with an oxide layer of 75% Ce and 25% Sc", "family": "dipole layers between amorphous silica and largely crystalline hafnia", "design": {"dopant": "Ce", "codopant": "Sc", "share": 25}, "added_cations_1e14_per_cm2": {"Ce": 5.44, "Sc": 1.81}, "method": "Learned potentials made this structure. NEP89 quenched the two films, and PET-MAD relaxed them, and then, with every mass set to 25 u, melted the middle of the stack at 5000 K, held it at 3200 K for 4.5 ps, cooled it to 1400 K in 9 ps and then to 100 K, and relaxed it. r²SCAN at 500 eV (PAW, Γ point, dipole correction) then relaxed it for up to 12 steps, towards 0.12 eV/Å. Atoms tagged 0 stayed where the potentials put them, and those tagged 2 moved as one body. The undoped stacks' and crystalline oxides' values were calculated beforehand in the DFT code, with the same PAW files. A threshold shift is the vacuum step of a blank, which is the same stack with a layer of HfO₂, less this stack's.", "check_against_measurements": "This method missed its check: for six elements, differences between mean shifts were 0.32 V off, where 0.25 was allowed and predicting no change gives 0.44. That supports a large change's direction, and not its size. The other quantities are unchecked. No measured shift was compared for Ce. Measured with Sc alone, in other stacks: −0.05 V for a whole film of its oxide, with fixed charge taken out (Adachi et al., ECS Transactions 11(4), 157, 2007).", "limits": "There is no silicon channel, gate metal or fixed charge, and the layer was put at the interface by hand. The potentials have no explicit long-range electrostatics. PET-MAD's energies favour large dipoles more than r²SCAN's do, so it probably exaggerates differences between layers. The slab's free faces can set its gap. The melt's height is fixed by an assumed volume for each oxide, which the added thickness mostly repeats.", "note": "This is one small glass. Its step scatters from glass to glass by 0.6 to 1.2 V, depending on the layer, so only the mean of many is a prediction. A state's shares are as the DFT code divides it among the atoms, and another division would give other shares.", "zero_of_the_shifts": "The blank only adds HfO₂ to HfO₂, which should shift nothing, yet its vacuum step lies 0.26 ± 0.05 V from that of the stack with no layer, for an unknown cause. So the zero of these shifts is unsure by about that much, and those from the blank were mostly more negative than the measured ones.", "threshold_shift_of_all_cells_V": {"mean": -0.376, "standard_error": 0.057, "cells": 125, "mean_from_the_stack_with_no_layer": -0.111}, "r2SCAN": {"vacuum_step_hafnia_less_silica_eV": -0.745, "slab_gap_eV": 1.549, "highest_filled_state_shares": {"O": 0.95, "Si": 0.0, "Hf": 0.04, "Sc": 0.0, "Ce": 0.0}, "lowest_empty_state_shares": {"O": 0.03, "Si": 0.0, "Hf": 0.0, "Sc": 0.0, "Ce": 0.97}, "threshold_shift_V": -0.171, "largest_force_left_eV_per_angstrom": 0.109, "dopants": {"Ce": {"effective_coordination_number": 5.31, "oxygen_bond_angstrom": 2.237, "share_of_its_oxygens_on_Si": 0.32, "share_of_its_oxygens_on_Hf": 0.57}, "Sc": {"effective_coordination_number": 4.76, "oxygen_bond_angstrom": 2.071, "share_of_its_oxygens_on_Si": 0.3, "share_of_its_oxygens_on_Hf": 0.4}}, "Si_O_Si_bridges": 43, "oxygens_on_one_Si": 10, "O_O_bonds": 0}, "structure_from_the_learned_potentials": {"cell_angstrom": [10.5, 10.5, 30.0], "elements": "O O O O O O O O O O Si O O Si O Si O Si Si Si O O Si O Si Si O O O O O O O O O Si Si Si Si O O O O Si Si Si Si O O O O O O Si O Si Si Si O Si Si O O O Si O O O O O O O O O Hf O O Hf O O O O Hf Hf O Hf Hf O O O O O O O Hf Hf Hf O O O Hf O O O O Hf O O O O O Hf Hf O O O O Hf O O O Hf Hf O O Hf Hf O O O Hf O Hf O O Hf Hf O Hf O Hf O O O O O O O O Sc Ce O O O O O Sc Ce O Ce O Ce Ce Ce O O O", "tags": "11111101011001100110110011000111111010000000110010101101010001010100000021221212222211112112111112211221111222121222221121212211222221111121221111111111111111111111111", "positions_angstrom": [[3.815, 6.016, 10.845], [6.406, 0.69, 17.181], [8.925, 9.637, 10.784], [0.562, 0.837, 10.856], [9.861, 3.506, 10.519], [2.124, 6.232, 15.927], [4.453, 9.65, 7.155], [1.07, 0.081, 19.097], [8.537, 1.467, 6.707], [9.442, 5.951, 11.604], [3.383, 1.955, 15.638], [7.376, 3.233, 5.394], [0.946, 4.693, 7.395], [1.29, 2.732, 13.692], [5.999, 0.236, 11.067], [6.876, 3.673, 9.317], [5.668, 2.308, 6.919], [6.471, 0.276, 12.648], [0.668, 2.518, 10.658], [7.638, 4.477, 6.435], [7.558, 4.675, 10.373], [6.988, 2.119, 9.739], [7.037, 1.801, 6.179], [3.736, 7.984, 9.214], [0.828, 5.521, 15.309], [10.153, 10.244, 9.955], [4.227, 7.091, 6.808], [0.634, 2.072, 6.987], [2.06, 8.692, 7.289], [1.398, 6.389, 11.826], [1.307, 4.069, 14.654], [2.623, 1.876, 14.143], [10.186, 8.366, 12.622], [0.036, 1.969, 14.332], [10.481, 6.28, 14.105], [10.15, 5.696, 7.419], [0.01, 6.743, 12.544], [1.544, 3.213, 7.725], [5.978, 0.838, 9.566], [6.539, 0.26, 5.802], [0.088, 8.867, 9.121], [5.784, 6.479, 8.784], [7.687, 3.846, 7.933], [4.573, 2.698, 8.044], [6.069, 7.912, 12.714], [4.784, 7.003, 9.994], [0.469, 8.68, 7.539], [9.09, 5.178, 6.294], [5.689, 7.691, 11.149], [5.279, 3.87, 8.959], [1.4, 7.94, 18.69], [10.352, 9.984, 6.763], [1.343, 2.95, 12.086], [8.757, 9.089, 12.294], [9.738, 0.863, 8.894], [2.984, 6.504, 12.185], [5.798, 6.813, 7.177], [9.167, 4.983, 10.337], [4.536, 1.378, 9.0], [9.944, 0.983, 7.293], [3.575, 8.362, 7.625], [7.713, 7.899, 12.66], [6.461, 5.6, 6.348], [7.104, 8.8, 15.976], [6.073, 9.755, 7.018], [6.154, 1.616, 13.436], [9.519, 5.755, 8.912], [6.605, 8.215, 6.866], [3.15, 3.108, 7.384], [6.627, 10.364, 8.434], [1.504, 2.949, 9.312], [10.481, 7.232, 7.022], [4.595, 1.31, 22.789], [10.197, 5.107, 16.423], [1.092, 8.031, 24.179], [1.09, 9.285, 22.596], [4.797, 10.345, 19.04], [6.341, 5.447, 23.078], [3.906, 8.283, 15.322], [1.095, 6.56, 22.791], [6.341, 4.072, 24.549], [8.088, 9.287, 22.596], [9.842, 5.448, 23.079], [4.594, 2.78, 24.18], [6.35, 5.212, 20.904], [3.038, 1.04, 18.88], [9.777, 1.222, 19.399], [0.342, 2.807, 18.554], [8.092, 6.563, 22.788], [8.172, 10.344, 18.954], [4.677, 2.321, 18.831], [1.095, 4.034, 22.599], [2.626, 2.647, 20.227], [9.885, 7.951, 20.402], [2.862, 6.462, 19.358], [1.134, 9.085, 20.501], [0.966, 9.418, 17.149], [2.844, 1.632, 24.606], [2.842, 4.073, 24.557], [5.697, 6.562, 16.718], [8.077, 3.88, 20.43], [9.837, 1.633, 24.606], [2.844, 6.884, 24.606], [6.304, 2.716, 20.705], [6.425, 10.427, 20.935], [6.256, 6.4, 19.21], [2.952, 9.87, 17.528], [6.342, 9.324, 24.554], [8.092, 1.315, 22.78], [4.592, 6.562, 22.787], [2.924, 10.426, 20.845], [9.84, 0.197, 23.079], [4.484, 3.71, 20.408], [6.341, 6.881, 24.605], [9.842, 6.883, 24.605], [4.598, 9.286, 22.594], [4.589, 4.035, 22.598], [2.842, 0.198, 23.079], [2.831, 7.853, 20.827], [9.831, 2.632, 20.85], [1.091, 1.31, 22.796], [4.594, 9.007, 20.547], [4.594, 8.031, 24.178], [9.832, 10.391, 20.986], [2.842, 9.324, 24.547], [8.092, 2.781, 24.175], [6.401, 1.233, 19.275], [8.102, 2.383, 18.938], [8.092, 4.039, 22.593], [6.347, 1.63, 24.603], [8.091, 8.032, 24.18], [9.84, 4.075, 24.55], [6.344, 0.195, 23.078], [2.81, 5.138, 20.964], [1.213, 5.34, 18.955], [0.955, 3.885, 20.389], [8.069, 8.95, 20.461], [9.826, 8.217, 17.04], [1.092, 2.783, 24.183], [7.898, 5.153, 18.805], [2.843, 5.445, 23.083], [9.837, 9.324, 24.551], [7.8, 7.702, 18.778], [2.358, 1.916, 16.906], [9.78, 5.171, 20.839], [1.38, 9.552, 15.182], [8.052, 10.394, 12.977], [5.769, 6.852, 13.889], [4.492, 5.176, 19.02], [4.033, 6.236, 15.184], [7.407, 6.609, 15.56], [5.61, 9.447, 13.174], [8.354, 1.787, 15.91], [3.366, 5.62, 13.455], [4.259, 0.562, 15.468], [4.535, 7.726, 18.858], [8.206, 10.279, 16.817], [4.984, 9.252, 16.913], [3.184, 8.102, 12.526], [9.819, 6.58, 18.578], [4.385, 3.226, 15.674], [10.351, 2.656, 16.412], [6.452, 2.508, 15.419], [2.973, 9.685, 13.96], [6.3, 7.854, 20.742], [7.202, 4.58, 15.313], [10.122, 0.501, 17.181]]}, "structure_after_r2SCAN": {"cell_angstrom": [10.5, 10.5, 30.0], "elements": "O O O O O O O O O O Si O O Si O Si O Si Si Si O O Si O Si Si O O O O O O O O O Si Si Si Si O O O O Si Si Si Si O O O O O O Si O Si Si Si O Si Si O O O Si O O O O O O O O O Hf O O Hf O O O O Hf Hf O Hf Hf O O O O O O O Hf Hf Hf O O O Hf O O O O Hf O O O O O Hf Hf O O O O Hf O O O Hf Hf O O Hf Hf O O O Hf O Hf O O Hf Hf O Hf O Hf O O O O O O O O Sc Ce O O O O O Sc Ce O Ce O Ce Ce Ce O O O", "tags": "11111101011001100110110011000111111010000000110010101101010001010100000021221212222211112112111112211221111222121222221121212211222221111121221111111111111111111111111", "positions_angstrom": [[3.802, 5.874, 10.695], [6.165, 0.491, 16.75], [8.882, 9.629, 10.765], [0.54, 0.816, 10.847], [9.77, 3.434, 10.408], [2.121, 5.902, 15.95], [4.453, 9.65, 7.155], [0.758, -0.282, 18.665], [8.537, 1.467, 6.707], [9.395, 5.833, 11.622], [3.228, 1.727, 15.35], [7.376, 3.233, 5.394], [0.946, 4.693, 7.395], [1.231, 2.619, 13.468], [5.979, 0.16, 11.031], [6.876, 3.673, 9.317], [5.668, 2.308, 6.919], [6.396, 0.144, 12.62], [0.602, 2.494, 10.577], [7.638, 4.477, 6.435], [7.523, 4.69, 10.365], [6.982, 2.117, 9.753], [7.037, 1.801, 6.179], [3.736, 7.984, 9.214], [0.821, 5.315, 15.195], [10.126, 10.228, 9.95], [4.227, 7.091, 6.808], [0.634, 2.072, 6.987], [2.06, 8.692, 7.289], [1.335, 6.329, 11.55], [1.252, 3.85, 14.545], [2.526, 1.693, 13.834], [10.151, 8.266, 12.512], [-0.061, 1.813, 13.956], [10.684, 6.198, 13.966], [10.15, 5.696, 7.419], [0.031, 6.656, 12.424], [1.544, 3.213, 7.725], [5.978, 0.838, 9.566], [6.539, 0.26, 5.802], [0.088, 8.867, 9.121], [5.784, 6.479, 8.784], [7.687, 3.846, 7.933], [4.573, 2.698, 8.044], [6.034, 7.777, 12.649], [4.754, 6.949, 9.95], [0.469, 8.68, 7.539], [9.09, 5.178, 6.294], [5.666, 7.606, 11.095], [5.279, 3.87, 8.959], [1.06, 7.581, 18.232], [10.352, 9.984, 6.763], [1.32, 3.037, 11.926], [8.711, 8.996, 12.243], [9.738, 0.863, 8.894], [2.906, 6.358, 11.978], [5.798, 6.813, 7.177], [9.135, 4.942, 10.303], [4.536, 1.378, 9.0], [9.944, 0.983, 7.293], [3.575, 8.362, 7.625], [7.682, 7.791, 12.608], [6.461, 5.6, 6.348], [6.859, 8.578, 15.632], [6.073, 9.755, 7.018], [6.01, 1.465, 13.399], [9.519, 5.755, 8.912], [6.605, 8.215, 6.866], [3.15, 3.108, 7.384], [6.627, 10.364, 8.434], [1.504, 2.949, 9.312], [10.481, 7.232, 7.022], [4.29, 0.917, 22.31], [10.059, 4.909, 16.146], [0.788, 7.638, 23.699], [0.785, 8.892, 22.116], [4.529, 10.004, 18.599], [6.037, 5.054, 22.599], [3.692, 8.005, 14.988], [0.79, 6.167, 22.312], [6.036, 3.679, 24.069], [7.784, 8.894, 22.116], [9.538, 5.055, 22.599], [4.29, 2.387, 23.701], [6.026, 4.826, 20.4], [2.739, 0.683, 18.476], [9.482, 0.851, 18.966], [0.095, 2.443, 18.159], [7.787, 6.17, 22.309], [7.88, 9.991, 18.473], [4.392, 1.965, 18.405], [0.791, 3.641, 22.119], [2.34, 2.275, 19.808], [9.576, 7.581, 19.968], [2.562, 6.088, 18.802], [0.835, 8.699, 20.04], [0.651, 9.061, 16.713], [2.54, 1.239, 24.127], [2.537, 3.68, 24.078], [5.582, 6.244, 16.458], [7.777, 3.516, 19.968], [9.533, 1.24, 24.126], [2.54, 6.49, 24.127], [6.022, 2.346, 20.274], [6.146, 10.042, 20.468], [5.962, 6.04, 18.686], [2.638, 9.544, 17.121], [6.037, 8.93, 24.074], [7.788, 0.922, 22.301], [4.288, 6.169, 22.308], [2.628, 10.036, 20.371], [9.535, -0.196, 22.6], [4.204, 3.379, 19.944], [6.036, 6.488, 24.126], [9.538, 6.49, 24.125], [4.294, 8.893, 22.114], [4.285, 3.642, 22.118], [2.537, -0.196, 22.599], [2.532, 7.461, 20.313], [9.532, 2.26, 20.406], [0.787, 0.917, 22.316], [4.279, 8.613, 20.074], [4.289, 7.638, 23.699], [9.513, 10.008, 20.512], [2.538, 8.931, 24.068], [7.788, 2.388, 23.695], [6.117, 0.89, 18.869], [7.818, 2.04, 18.478], [7.788, 3.646, 22.113], [6.042, 1.237, 24.124], [7.787, 7.639, 23.7], [9.536, 3.682, 24.07], [6.04, -0.198, 22.598], [2.538, 4.773, 20.468], [0.909, 4.96, 18.537], [0.687, 3.507, 19.96], [7.758, 8.583, 19.983], [9.54, 7.838, 16.495], [0.788, 2.39, 23.703], [7.616, 4.781, 18.319], [2.539, 5.052, 22.604], [9.533, 8.932, 24.072], [7.537, 7.333, 18.281], [2.127, 1.659, 16.546], [9.473, 4.806, 20.353], [1.157, 9.283, 14.775], [7.976, 10.261, 12.98], [5.708, 6.646, 13.732], [4.196, 4.814, 18.51], [3.983, 5.988, 14.989], [7.419, 6.469, 15.39], [5.54, 9.297, 13.105], [8.201, 1.584, 15.521], [3.185, 5.482, 13.277], [4.017, 0.297, 15.193], [4.224, 7.397, 18.353], [7.956, 10.107, 16.341], [4.752, 8.99, 16.556], [3.142, 7.958, 12.261], [9.544, 6.187, 18.224], [4.201, 3.019, 15.436], [10.187, 2.406, 16.05], [6.326, 2.475, 15.319], [2.813, 9.516, 13.652], [5.993, 7.48, 20.23], [7.242, 4.423, 15.07], [9.882, 0.191, 16.733]]}, "run_times": ["melt and quench of 2 cells with the learned potential PET-MAD, 64 runs (167 atoms): 2,553 to 7,236 s each on 4 vCPUs (AMD EPYC, Intel Xeon).", "r²SCAN relaxation, 128 runs (167 atoms): 514 to 8,829 s each on 16 vCPUs (AMD EPYC, Intel Xeon).", "HSE06 single point, 4 runs (167 atoms): 463 to 1,348 s each on 16 vCPUs (AMD EPYC, Intel Xeon)."]}